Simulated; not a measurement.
{"formula": "C13H9CdNO4", "space_group": "C2/c", "property": "band gap under pressure", "method": {"name": "r²SCAN+rVV10, from cells of slightly less and more volume with the shape and atoms relaxed, at 0 K", "program": "dft", "known_error": "In our tests of r²SCAN on nine mostly stiff crystals without moments, the gap's dE/d ln V was on average 1.0 eV from the measured one and its dE/dP 7 meV per GPa, though a soft crystal's error per GPa can be many times that."}, "notes": ["The remaining notes are on the crystal's structure and ground state.", "The gap in r²SCAN+rVV10 is typically 20 to 30% too narrow, by our tests."], "caution": "Some of these results are doubtful; see the notes after them.", "values": {"gap_slope_with_pressure_meV_per_GPa": -82.7, "gap_slope_with_log_volume_eV": 0.95, "least_direct_gap_slope_with_log_volume_eV": 0.77, "hydrostatic_bulk_modulus_GPa": 11.4}, "structure": {"cell": {"a": 16.507, "b": 10.045, "c": 7.726, "beta": 108.61}, "sites": [["N", "4e", 0, 0.2083, 0.25], ["H", "4e", 0, 0.5928, 0.25], ["H", "8f", 0.0896, 0.2171, 0.1151], ["H", "8f", 0.0954, 0.4641, 0.1147], ["H", "8f", 0.189, 0.3706, 0.7092], ["H", "8f", 0.2063, 0.0168, 0.4168], ["Cd", "4e", 0, 0.9804, 0.25], ["C", "4e", 0, 0.4847, 0.25], ["C", "8f", 0.0504, 0.2761, 0.1752], ["C", "8f", 0.0531, 0.4139, 0.1754], ["C", "8f", 0.1239, 0.125, 0.631], ["C", "8f", 0.1911, 0.1882, 0.5679], ["C", "8f", 0.2159, 0.3193, 0.6169], ["C", "8f", 0.2259, 0.1188, 0.4519], ["O", "8f", 0.0943, 0.012, 0.565], ["O", "8f", 0.0973, 0.1841, 0.746]], "relaxed_in": "r²SCAN+rVV10", "starting_structure": "a measured one from the Crystallography Open Database"}, "ground_state": {"method": "r²SCAN+rVV10", "program": "dft", "energy_above_hull_meV_per_atom": 181, "band_gap_eV": 3.55, "magnetic_order": "none"}, "notes_on_the_results": {"notes": ["With 2% less and more volume (steps of 0.02 in ln V), and the shape and atoms relaxed, the pressure changes by +0.24 and −0.21 GPa, which is a bulk modulus of 11.4 GPa. Each 1% of volume changes a by 0.31%, b by 0.20% and c by 0.21%, and the angles too.", "The r²SCAN+rVV10 gap changes by −18 meV when squeezed and by +19 meV when stretched, so dE/d ln V is 0.95 eV and dE/dP is −82.7 meV per GPa.", "The least direct gap changes by −17 meV when squeezed and by +14 meV when stretched, so its dE/d ln V is 0.77 eV and its dE/dP is −67.5 meV per GPa.", "Its elastic constants didn't settle whether the structure is mechanically stable, and these results are for it with its symmetry kept.", "A slope of under 1 eV in the volume is within the method's error, so even its sign is unsure.", "The remaining notes are on the crystal's structure and ground state.", "Its volume ends 6% smaller than in the measured structure from which it began."]}, "run_times": {"this_property": ["r²SCAN+rVV10 relaxation in a fixed cell, 9 runs (56 atoms, 72 k-points): from 31 s (4 steps) to 60 s (7 steps) on 16 vCPUs, summing to 6.0 min.", "r²SCAN+rVV10 single point with band energies, 3 runs (56 atoms, 24 k-points, bands at 27 k-points): 11 to 15 s each on 16 vCPUs (AMD EPYC), summing to 39 s.", "Together these used 1.8 vCPU-hours."]}}